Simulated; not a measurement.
{"formula": "SrSn2Te3", "space_group": "Immm", "property": "infrared spectrum", "method": {"name": "r²SCAN+rVV10, from the harmonic vibrations at Γ and the Born charges, with the response to a field in r²SCAN", "program": "dft", "known_error": "In our tests of r²SCAN on 200 measured infrared and Raman lines of 41 crystals, half of the frequencies were within 1.6% and nine in ten within 7%, soft ones worst, but no intensity was compared with a measurement."}, "notes": ["By symmetry, the optical modes are 2Ag + 2B2g + 2B3g, seen in Raman spectra alone; and 3B1u + 3B2u + 3B3u, seen in infrared spectra alone.", "Only a few kinds of bond are examined in naming a mode's motion, so it may also stretch others.", "The lines are at their harmonic, transverse frequencies, and a negative one is imaginary. Stability away from Γ wasn't calculated. Intensities are areas, averaged over directions and for a mole of the formula as it's written. A relative one has the largest as 100, and is null where symmetry forbids the line. Brackets give the direction of the field that is absorbed. Only the main shares of the kinetic energy are given.", "The values leave out spin–orbit coupling.", "The remaining notes are on the crystal's structure and ground state.", "Without spin–orbit coupling, a narrow gap in r²SCAN+rVV10 of a compound of Sb, Te, Hg or Tl can be too wide as well as too narrow.", "With spin–orbit coupling a gap in r²SCAN+rVV10 is usually too narrow, so it needn't be nearer the real one than the gap without."], "caution": "Some of these results are doubtful; see the notes after them.", "values": {"infrared_active_lines": 9, "strongest_line_cm-1": null, "as_calculated_for_the_unstable_structure": {"strongest_line_cm-1": null, "its_intensity_km_per_mol": null, "total_intensity_km_per_mol": 3347, "highest_polar_longitudinal_frequency_cm-1": 164, "lines": [{"frequency_cm-1": -41, "symmetry": "B2u (∥ b)", "relative_intensity": 100, "raman_active": false, "kinetic_energy": "Te 51%, Sn 49%"}, {"frequency_cm-1": 28, "symmetry": "B3g", "relative_intensity": null, "raman_active": true, "kinetic_energy": "Sn 84%, Te 16%"}, {"frequency_cm-1": 33, "symmetry": "B3u (∥ a)", "relative_intensity": 64, "raman_active": false, "kinetic_energy": "Sn 66%, Te 27%"}, {"frequency_cm-1": 51, "symmetry": "B2u (∥ b)", "relative_intensity": 0, "raman_active": false, "kinetic_energy": "Te 53%, Sr 30%, Sn 17%"}, {"frequency_cm-1": 56, "symmetry": "B3g", "relative_intensity": null, "raman_active": true, "kinetic_energy": "Te 84%, Sn 16%"}, {"frequency_cm-1": 57, "symmetry": "B2g", "relative_intensity": null, "raman_active": true, "kinetic_energy": "Sn 97%"}, {"frequency_cm-1": 73, "symmetry": "B3u (∥ a)", "relative_intensity": 7, "raman_active": false, "kinetic_energy": "Te 76%, Sr 24%"}, {"frequency_cm-1": 73, "symmetry": "B1u (∥ c)", "relative_intensity": 49, "raman_active": false, "kinetic_energy": "Te 55%, Sn 41%"}, {"frequency_cm-1": 88, "symmetry": "B1u (∥ c)", "relative_intensity": 3, "raman_active": false, "kinetic_energy": "Te 59%, Sn 23%, Sr 18%"}, {"frequency_cm-1": 91, "symmetry": "Ag", "relative_intensity": null, "raman_active": true, "kinetic_energy": "Sn 63%, Te 37%"}, {"frequency_cm-1": 95, "symmetry": "B2g", "relative_intensity": null, "raman_active": true, "kinetic_energy": "Te 97%"}, {"frequency_cm-1": 110, "symmetry": "Ag", "relative_intensity": null, "raman_active": true, "kinetic_energy": "Te 63%, Sn 37%"}, {"frequency_cm-1": 118, "symmetry": "B3u (∥ a)", "relative_intensity": 12, "raman_active": false, "kinetic_energy": "Sr 58%, Te 42%", "motion": "stretches Sr–Te"}, {"frequency_cm-1": 128, "symmetry": "B1u (∥ c)", "relative_intensity": 8, "raman_active": false, "kinetic_energy": "Sr 66%, Te 31%", "motion": "stretches Sr–Te"}, {"frequency_cm-1": 160, "symmetry": "B2u (∥ b)", "relative_intensity": 5, "raman_active": false, "kinetic_energy": "Sr 58%, Te 42%", "motion": "stretches Sr–Te"}]}}, "structure": {"cell": {"a": 4.565, "b": 6.447, "c": 13.784}, "sites": [["Sr", "2a", 0, 0, 0], ["Sn", "4i", 0, 0, 0.3347], ["Te", "2d", 0.5, 0, 0.5], ["Te", "4j", 0.5, 0, 0.1741]], "relaxed_in": "r²SCAN+rVV10", "starting_structure": "a calculated one from the Alexandria database"}, "ground_state": {"method": "r²SCAN+rVV10", "program": "dft", "energy_above_hull_meV_per_atom": 41, "magnetic_order": "none"}, "notes_on_the_results": {"notes": ["The mode at 41i cm⁻¹ would give the strongest line if its frequency were real. No line or strength counts as a value, since the structure is unstable.", "The Born charges, as means over directions and each element's atoms, are 2.22 for Sr, 5.67 for Sn and −4.52 for Te. A line's dipole needn't follow from the mean Born charges, since their principal values run from 1.51 to 3.13 for Sr, from 4.50 to 6.63 for Sn and from −6.53 to −1.72 for Te.", "An imaginary frequency means that in r²SCAN+rVV10 the crystal would distort along that vibration. Moving the atoms along the vibration at 41i cm⁻¹ would lower the space group to Imm2."]}, "run_times": {"this_property": ["r²SCAN+rVV10 finite-difference Γ-point phonons with their ground state (6 atoms, 135 k-points): 49 s on 16 vCPUs (Intel Xeon).", "r²SCAN DFPT permittivity and Born charges with their ground state (6 atoms, 135 k-points, 1,080-point k-mesh for the density and further k-points of its own for the field's response): 3.8 min on 16 vCPUs (AMD EPYC).", "Together these used 74 vCPU-minutes."]}}